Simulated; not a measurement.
{"formula": "CaPd3In6", "space_group": "P2_1/m", "property": "electric field gradients and quadrupole couplings", "method": {"name": "r²SCAN", "program": "our DFT code", "known_error": "In our tests on 74 crystals, 83 quadrupole couplings of various elements lay typically 10% from the measured ones, and within 25% four times in five, though small ones can be far off."}, "notes": ["The gradients are for atoms at rest. Vzz is the tensor's principal value of largest size. A coupling is the size of eQVzz/h, for the isotope's tabulated quadrupole moment Q (Stone, IAEA, INDC(NDS)-0833, 2021). A site's number counts its element's sites in the structure's order.", "Spin–orbit coupling is left out, which can move the gradients at and beside In. In our tests it moved some heavy elements' by next to nothing, and Bi's in Bi₂Se₃ by over half."], "caution": "Some of these results are doubtful; see the notes after them.", "values": {"sites": {"Ca": {"Vzz_1e21_V_per_m2": 2.15, "asymmetry": 0.2, "isotope": "43Ca", "quadrupole_coupling_size_MHz": 2.12, "highest_NQR_line_MHz": 0.453}, "Pd1": {"Vzz_1e21_V_per_m2": 2.74, "asymmetry": 0.92, "isotope": "105Pd", "quadrupole_coupling_size_MHz": 43.8, "highest_NQR_line_MHz": 11.7}, "Pd2": {"Vzz_1e21_V_per_m2": 3.02, "asymmetry": 0.22, "isotope": "105Pd", "quadrupole_coupling_size_MHz": 48.1, "highest_NQR_line_MHz": 14.3}, "Pd3": {"Vzz_1e21_V_per_m2": 2.06, "asymmetry": 0.07, "isotope": "105Pd", "quadrupole_coupling_size_MHz": 32.9, "highest_NQR_line_MHz": 9.87}, "In1": {"Vzz_1e21_V_per_m2": -7.22, "asymmetry": 0.82, "Vzz_axis": "at 16° to its shortest bond (to Pd)", "isotope": "115In", "quadrupole_coupling_size_MHz": 135, "highest_NQR_line_MHz": 21.2}, "In2": {"Vzz_1e21_V_per_m2": -6.88, "asymmetry": 0.39, "Vzz_axis": "towards a neighbouring Pd", "isotope": "115In", "quadrupole_coupling_size_MHz": 128, "highest_NQR_line_MHz": 21.1}, "In3": {"Vzz_1e21_V_per_m2": 4.89, "asymmetry": 0.3, "Vzz_axis": "at 54° to its shortest bond (to Pd)", "isotope": "115In", "quadrupole_coupling_size_MHz": 91.3, "highest_NQR_line_MHz": 15.1}, "In4": {"Vzz_1e21_V_per_m2": 10.2, "asymmetry": 0.43, "Vzz_axis": "at 79° to its shortest bond (to Pd)", "isotope": "115In", "quadrupole_coupling_size_MHz": 191, "highest_NQR_line_MHz": 31.3}, "In5": {"Vzz_1e21_V_per_m2": -6.69, "asymmetry": 0.59, "Vzz_axis": "towards a neighbouring Pd", "isotope": "115In", "quadrupole_coupling_size_MHz": 125, "highest_NQR_line_MHz": 20.2}, "In6": {"Vzz_1e21_V_per_m2": 6.73, "asymmetry": 0.7, "Vzz_axis": "along a", "isotope": "115In", "quadrupole_coupling_size_MHz": 126, "highest_NQR_line_MHz": 20.1}}}, "structure": {"cell": {"a": 9.258, "b": 4.478, "c": 10.55, "beta": 93.46}, "sites": [["Ca", "2e", 0.1071, 0.25, 0.2508], ["Pd", "2e", 0.1129, 0.25, 0.671], ["Pd", "2e", 0.5008, 0.25, 0.3362], ["Pd", "2e", 0.7645, 0.25, 0.9576], ["In", "2e", 0.0846, 0.25, 0.93], ["In", "2e", 0.3606, 0.25, 0.5511], ["In", "2e", 0.4231, 0.25, 0.0761], ["In", "2e", 0.6512, 0.25, 0.7091], ["In", "2e", 0.7454, 0.25, 0.2156], ["In", "2e", 0.8777, 0.25, 0.4992]], "relaxed_in": "r²SCAN", "starting_structure": "a calculated one from the Alexandria database"}, "ground_state": {"method": "r²SCAN", "program": "our DFT code", "energy_above_hull_meV_per_atom": 71, "magnetic_order": "none"}, "notes_on_the_results": {"notes": ["By Löwdin's projections, In1's p orbital along the axis of Vzz holds 0.80 electrons, and the two across it 0.69 each on average; In2's p orbital along the axis of Vzz holds 0.68 electrons, and the two across it 0.63 each on average; In4's p orbital along the axis of Vzz holds 0.60 electrons, and the two across it 0.73 each on average. These counts move charge from anions to cations, so they compare only between sites with like neighbours, and to about 0.03 electron. In our tests an imbalance of under 0.2 electron followed the gradient poorly.", "The gradient at Pd1, Pd2 and Pd3 is what is left of large parts that cancel. In our repeats of gradients over 0.3 × 10²¹ V/m² that passed our other checks, our DFT code's and VASP's sizes differed by over a quarter at 3 of 36 sites of Pd and 12 of 55 of Pt.", "At Ca, Pd1, Pd2 and Pd3, a coarser mesh of k-points may change the gradient by up to a quarter, or by 0.04 × 10²¹ V/m² where it is small.", "Where the asymmetry is near 1, Vzz's sign and axis say little."]}, "run_times": {"this_property": ["Our DFT code, r²SCAN single point with electric field gradients, 2 runs (20 atoms): 36 s (216 k-points) and 79 s (420 k-points) on 16 vCPUs (Intel Xeon).", "Our DFT code, r²SCAN single point (20 atoms, 216 k-points): 70 s on 16 vCPUs (Intel Xeon).", "Together these used 49 vCPU-minutes."]}}